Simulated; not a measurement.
{"formula": "YScSi2O7", "space_group": "C2", "property": "piezoelectric response", "method": {"name": "r²SCAN, from the Berry phases and stresses of strained cells, the Born charges and the vibrations at Γ, at 0 K", "program": "dft", "known_error": "In our tests of r²SCAN on three crystals like wurtzite, d₃₃ was 2 to 20% from the measured one, and a soft crystal's coefficients, or those whose electrons' and atoms' parts largely cancel, can be much further off."}, "notes": ["The coefficients are the independent ones of one domain, in Voigt's notation, with x along a and y in the plane of a and b. e is for a held strain, and d for a free crystal. Both change sign in the inverted crystal.", "The remaining notes are on the crystal's structure and ground state.", "The gap in r²SCAN is typically 20 to 30% too narrow, by our tests."], "values": {"largest_longitudinal_e_C_per_m2": 0.8, "largest_longitudinal_d_pC_per_N": 6.3, "largest_shear_d_pC_per_N": 13.5, "size_of_hydrostatic_d_pC_per_N": 2.2, "largest_longitudinal_g_mV_m_per_N": 69.2, "largest_thickness_coupling_k2_percent": 3.3, "largest_shear_thickness_coupling_k2_percent": 9.2, "largest_clamped_film_e31f_C_per_m2": 0.79, "largest_harvesting_figure_GPa": 6.6, "e_C_per_m2": {"e14": -0.33, "e16": -0.21, "e21": 0.08, "e22": 0.33, "e23": 0.38, "e25": -0.14, "e34": 0.64, "e36": -0.23}, "d_pC_per_N": {"d14": -3.6, "d16": -1.9, "d21": -0.9, "d22": 1.7, "d23": 1.4, "d25": -2.7, "d34": 11.1, "d36": -8.5}, "elastic_constants_GPa": {"C11": 321, "C12": 96.8, "C13": 118, "C22": 209, "C23": 124, "C33": 229, "C44": 77.3, "C55": 91.7, "C66": 60.6, "C15": -12.1, "C25": 43.4, "C35": 17.9, "C46": 25.8}}, "structure": {"cell": {"a": 6.716, "b": 8.68, "c": 4.683, "beta": 101.65}, "sites": [["Y", "2a", 0, 0, 0], ["Sc", "2a", 0, 0.3885, 0], ["Si", "4c", 0.2197, 0.7048, 0.4138], ["O", "2b", 0, 0.7426, 0.5], ["O", "4c", 0.1169, 0.2, 0.2804], ["O", "4c", 0.2144, 0.546, 0.2268], ["O", "4c", 0.2437, 0.3515, 0.7873]], "relaxed_in": "r²SCAN", "starting_structure": "a calculated one from the Materials Project"}, "ground_state": {"method": "r²SCAN", "program": "dft", "energy_above_hull_meV_per_atom": 0, "magnetic_order": "none"}, "notes_on_the_results": {"notes": ["The longitudinal e is largest in size along (x, y, z) = (−0.23, 0.64, 0.74), at +0.80 C/m². Of that, 0.00 comes from the electrons with the atoms held, and +0.80 from the atoms' shifts, to which the vibration at 125 cm⁻¹ (61% Y, 20% Sc and 15% O, by kinetic energy) gives +0.52.", "A plate's most nearly longitudinal thickness vibration has a coupling k² of up to 3.3%, with the plate's normal along (x, y, z) = (−0.30, 0.65, 0.70). Along it, the static permittivity with the cell held is 9.6, and the stiffness against stretching is 212 GPa. A shear thickness vibration's k² is up to 9.2%, with the normal along (x, y, z) = (−0.39, 0.00, 0.92). Its motion is along (x, y, z) = (0.00, 1.00, 0.00), with an e of 0.71 C/m² in size and a stiffness at zero field of 56.0 GPa. The static permittivity along that normal is 10.0.", "In a film that its substrate holds in the plane, the transverse coefficient e₃₁,f, which is the charge on its faces for a stretch in the plane, is up to 0.79 C/m² in size, with the film's normal along (x, y, z) = (−0.61, 0.39, 0.69). With that normal, e₃₁,f is −0.79 C/m² for a stretch along (x, y, z) = (−0.24, 0.74, −0.63), against −0.19 for one across that. Of the −0.79, +0.03 comes from the electrons with the atoms held, and −0.82 from the atoms' shifts, which follow the vibration at 125 cm⁻¹ (61% Y, 20% Sc and 15% O, by kinetic energy). The harvesting figure e₃₁,f²/ε is up to 6.6 GPa, with the normal along (x, y, z) = (−0.58, 0.42, 0.70), where the film's relative permittivity is 10.7.", "In size, the largest longitudinal d is 6.3 pC/N, along (x, y, z) = (−0.30, 0.61, 0.73). The largest voltage coefficient g of a plate with electrodes on its faces, which is d over the free crystal's permittivity, both along its normal, is 69.2 mV m/N, along (x, y, z) = (−0.26, 0.64, 0.72). The largest shear coefficient of any cut is 13.5 pC/N in size, with the field along (x, y, z) = (−0.37, 0.00, 0.93), and the shear in a plane that contains the field. The hydrostatic coefficient, which is the polarisation that an equal pressure on all sides gives, is 2.2 pC/N in size. For a field along the polar axis, in whichever sense gives the larger result, the least of the three principal strain coefficients is −1.5 pC/N."]}, "run_times": {"this_property": ["r²SCAN DFPT Γ-point phonons, permittivity and Born charges with their ground state (11 atoms, 75 k-points, further k-points of its own for the field's response): 19 s on 16 vCPUs (AMD EPYC).", "r²SCAN single point with Berry-phase polarisation, 9 runs (11 atoms, 150 k-points): 14 to 22 s each on 4 vCPUs (AMD EPYC), summing to 2.5 min.", "Together these used 15 vCPU-minutes."]}}